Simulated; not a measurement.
{"formula": "Sn3O(PO4)3", "space_group": "P2_1/m", "property": "electric field gradients and quadrupole couplings", "method": {"name": "r²SCAN", "program": "dft", "known_error": "In our tests on 74 crystals, 83 quadrupole couplings of various elements lay typically 10% from the measured ones, and within 25% four times in five, though small ones can be far off."}, "notes": ["The gradients are for atoms at rest. Vzz is the tensor's principal value of largest size. A coupling is the size of eQVzz/h, for the isotope's tabulated quadrupole moment Q (Stone, IAEA, INDC(NDS)-0833, 2021). A site's number counts its element's sites in the structure's order.", "Spin–orbit coupling is left out, which can move the gradients at and beside Sn. In our tests it moved some heavy elements' by next to nothing, and Bi's in Bi₂Se₃ by over half."], "caution": "Some of these results are doubtful; see the notes after them.", "values": {"sites": {"Sn1": {"Vzz_1e21_V_per_m2": 13.8, "asymmetry": 0.59}, "Sn2": {"Vzz_1e21_V_per_m2": 14.6, "asymmetry": 0.39}, "Sn3": {"Vzz_1e21_V_per_m2": -8.88, "asymmetry": 0.41}, "P1": {"Vzz_1e21_V_per_m2": 4.89, "asymmetry": 0.31}, "P2": {"Vzz_1e21_V_per_m2": -2.14, "asymmetry": 0.4}, "P3": {"Vzz_1e21_V_per_m2": 1.84, "asymmetry": 0.01}, "O1": {"Vzz_1e21_V_per_m2": -11.0, "asymmetry": 0.6, "Vzz_axis": "at 82° to its shortest bond (to P)", "isotope": "17O", "quadrupole_coupling_size_MHz": 6.8, "highest_NQR_line_MHz": 1.92}, "O2": {"Vzz_1e21_V_per_m2": 9.85, "asymmetry": 0.34, "Vzz_axis": "towards a neighbouring P", "isotope": "17O", "quadrupole_coupling_size_MHz": 6.1, "highest_NQR_line_MHz": 1.79}, "O3": {"Vzz_1e21_V_per_m2": -9.21, "asymmetry": 0.94, "Vzz_axis": "along b", "isotope": "17O", "quadrupole_coupling_size_MHz": 5.7, "highest_NQR_line_MHz": 1.52}, "O4": {"Vzz_1e21_V_per_m2": 9.31, "asymmetry": 0.77, "Vzz_axis": "along a", "isotope": "17O", "quadrupole_coupling_size_MHz": 5.76, "highest_NQR_line_MHz": 1.58}, "O5": {"Vzz_1e21_V_per_m2": 12.2, "asymmetry": 0.42, "Vzz_axis": "at 17° to its shortest bond (to P)", "isotope": "17O", "quadrupole_coupling_size_MHz": 7.55, "highest_NQR_line_MHz": 2.19}, "O6": {"Vzz_1e21_V_per_m2": -11.6, "asymmetry": 0.04, "Vzz_axis": "at 81° to its shortest bond (to Sn)", "isotope": "17O", "quadrupole_coupling_size_MHz": 7.19, "highest_NQR_line_MHz": 2.16}, "O7": {"Vzz_1e21_V_per_m2": 10.7, "asymmetry": 0.47, "Vzz_axis": "at 15° to its shortest bond (to P)", "isotope": "17O", "quadrupole_coupling_size_MHz": 6.65, "highest_NQR_line_MHz": 1.92}, "O8": {"Vzz_1e21_V_per_m2": 11.8, "asymmetry": 0.33, "Vzz_axis": "at 18° to its shortest bond (to P)", "isotope": "17O", "quadrupole_coupling_size_MHz": 7.29, "highest_NQR_line_MHz": 2.14}, "O9": {"Vzz_1e21_V_per_m2": 11.1, "asymmetry": 0.44, "Vzz_axis": "at 20° to its shortest bond (to P)", "isotope": "17O", "quadrupole_coupling_size_MHz": 6.88, "highest_NQR_line_MHz": 1.99}, "O10": {"Vzz_1e21_V_per_m2": 11.9, "asymmetry": 0.23, "Vzz_axis": "at 13° to its shortest bond (to P)", "isotope": "17O", "quadrupole_coupling_size_MHz": 7.38, "highest_NQR_line_MHz": 2.19}}}, "structure": {"cell": {"a": 7.609, "b": 6.544, "c": 10.941, "beta": 95.64}, "sites": [["Sn", "2a", 0, 0, 0], ["Sn", "2e", 0.2385, 0.25, 0.5417], ["Sn", "2e", 0.6437, 0.25, 0.7991], ["P", "2e", 0.2379, 0.25, 0.2253], ["P", "2e", 0.3115, 0.25, 0.8793], ["P", "2e", 0.799, 0.25, 0.5215], ["O", "2e", 0.0757, 0.25, 0.1177], ["O", "2e", 0.1552, 0.25, 0.3445], ["O", "2e", 0.3593, 0.25, 0.7433], ["O", "2e", 0.4986, 0.25, 0.9475], ["O", "2e", 0.6639, 0.25, 0.6196], ["O", "2e", 0.8772, 0.25, 0.9102], ["O", "2e", 0.9839, 0.25, 0.5917], ["O", "4f", 0.2088, 0.0558, 0.906], ["O", "4f", 0.237, 0.5661, 0.5634], ["O", "4f", 0.3448, 0.061, 0.2]], "relaxed_in": "r²SCAN", "starting_structure": "a calculated one from the Materials Project"}, "ground_state": {"method": "r²SCAN", "program": "dft", "energy_above_hull_meV_per_atom": 120, "magnetic_order": "none"}, "notes_on_the_results": {"notes": ["By Löwdin's projections, O10's p orbital along the axis of Vzz holds 1.51 electrons, and the two across it 1.81 each on average; O5's p orbital along the axis of Vzz holds 1.50 electrons, and the two across it 1.81 each on average; O8's p orbital along the axis of Vzz holds 1.50 electrons, and the two across it 1.79 each on average. These counts move charge from anions to cations, so they compare only between sites with like neighbours, and to about 0.03 electron. In our tests such counts followed large changes of a gradient, but not always those of about 10%.", "At Sn1, Sn2, Sn3, P1, P2 and P3, a coarser mesh of k-points may change the gradient by up to a quarter, or by 0.04 × 10²¹ V/m² where it is small.", "Where the asymmetry is near 1, Vzz's sign and axis say little.", "The remaining notes are on the crystal's structure and ground state.", "The ground state's Fermi level lies about 0.7 eV above a gap of about 2.0 eV, with 2 electrons between them for every 38 atoms."]}, "run_times": {"this_property": ["r²SCAN single point with electric field gradients, 2 runs (38 atoms): 25 s (96 k-points) and 26 s (196 k-points) on 16 vCPUs (AMD EPYC).", "r²SCAN single point (38 atoms, 168 k-points): 50 s on 16 vCPUs (AMD EPYC).", "Together these used 27 vCPU-minutes."]}}